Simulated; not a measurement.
{"formula": "Ag2Zn3F8", "space_group": "C2/m", "property": "point defect", "of": {"defect": "Co on Zn's site", "site": ["Zn", "2a", 0, 0, 0]}, "method": {"name": "r²SCAN supercell at one k-point, searched from several starting structures in PBEsol, corrected for its size, and set against HSE06's band edges", "program": "VASP 6.6.1, with our DFT code for the band edges and the permittivity, and pydefect 0.10.1 for the correction", "known_error": "Twenty-nine levels of Ti to Cu, nearly all in tetrahedral semiconductors, were 0.2 eV from measured ones on average, but both in gaps of over 3.5 eV were 0.8 too high; formation energies were 0.5 eV off for Schottky and Frenkel pairs, nearly all in halides, and a like calculation of neutral oxygen vacancies was 0.8 eV off."}, "notes": ["Only the nearest neighbours are listed, so longer bonds may be left out.", "The remaining notes are on the crystal's structure and ground state.", "r²SCAN puts Cu's and Ag's filled d levels too high, so such a compound's gap is typically 1 to 2 eV too narrow, and can close."], "caution": "Some of these results are doubtful; see the notes after them.", "structure": {"cell": {"a": 10.942, "b": 6.244, "c": 5.277, "beta": 92.03}, "sites": [["Ag", "4i", 0.2786, 0, 0.9839], ["Zn", "2a", 0, 0, 0], ["Zn", "4h", 0, 0.2585, 0.5], ["F", "4i", 0.0974, 0, 0.6749], ["F", "4i", 0.3969, 0, 0.3633], ["F", "8j", 0.0988, 0.223, 0.1886]], "relaxed_in": "r²SCAN", "starting_structure": "a calculated one from the Alexandria database"}, "values": {"stable_charges": null, "transition_levels": null, "formation_energy_with_fermi_level_at_valence_band_top_eV": null, "formation_energy_with_fermi_level_in_mid_gap_eV": null}, "ground_state": {"method": "r²SCAN", "program": "our DFT code", "energy_above_hull_meV_per_atom": 57, "magnetic_order": "none"}, "notes_on_the_results": {"notes": ["Charges from +3 to −1 were calculated, in a supercell of 78 atoms whose images lie 10.6 Å apart. There, at one mean-value k-point, away from Γ, VASP relaxed 28 defect structures with PBEsol, and then, with r²SCAN, the best at each charge that the defect held. A relaxation stops, often at its first step in the second functional, once it is predicted to gain under 4 meV more in the first or 8 meV in the second, and that gain is counted. One that runs out of steps may have up to 50 meV left. The size correction (after Kumagai and Oba) uses a static permittivity of 6.9 to 8.3 by axis. Of two sites it is on the one that is lowest at a charge of +1, by 0.12 eV in PBEsol. Its other charges were started only there, and on another site its levels may differ.", "The band edges are HSE06's, by our DFT code, 3.6 eV apart. Aligned by the mean electrostatic potential, HSE06's valence-band top lies 1.08 eV below r²SCAN's, and its conduction-band bottom 0.55 eV above r²SCAN's, whose gap is 1.97 eV with the supercell's settings. Unless it is said below, a deep level stays put while those edges move, so its depth changes by that edge's shift.", "The defect's levels aren't settled, since at a charge of +3 a run didn't finish or didn't settle.", "The study goes on without counting those runs of the defect, so none of the numbers below is settled. That leaves no calculated state at a charge of +3, though one there may be stable. It may lie far lower, so any formation energy below may be far too high, and any charge beyond those that were calculated is a guess. As the Fermi level rises through the gap, the defect's charge goes from +1 to 0. (+1/0) lies 1.16 eV above the valence-band top and 2.44 eV below the conduction-band bottom.", "At a charge of +1, with four unpaired electrons and 77% of the atoms' spin on one Co, it has 6 F at 1.92 to 2.01 Å, where Zn had 6 F at 2.01 to 2.05 Å. At a charge of 0, with three unpaired electrons and 92% of the atoms' spin on one Co, it has 6 F at 1.98 to 2.12 Å, where Zn had 6 F at 2.01 to 2.05 Å.", "Formation energy, not settled: 0.01 eV with the Fermi level in mid-gap (−1.15 eV at the valence-band top and 0.01 eV at the conduction-band bottom), under the conditions of growth that favour the defect most, with chemical potentials, counted from the elements at 0 K, of −2.44 eV for Co and −3.38 eV for Zn, in equilibrium with solid ZnF₂ from the Materials Project, solid AgZnF₃ (structure by analogy), solid Ag₂F from the Materials Project and solid Ag₂Co₂F₇ (structure by analogy). Where the energy is below zero, the defect would form until it had moved the Fermi level. These energies put the crystal 57 meV per atom above its competing phases of other formulas, so it is taken as level with them, which narrows the chemical potentials' range or fixes them.", "At a charge of +1 the defect can capture an electron from the conduction-band bottom, which frees 2.44 eV. Its luminescence isn't settled, since its levels aren't, so these numbers are only for information. The atoms then move, by 2.2 amu^½ Å in mass-weighted distance, and give 0.83 eV to phonons, so the emission peaks at 1.61 eV. Of that relaxation, 0.45 eV is the correction for the cell's size, mostly for the ions' polarisation beyond it. The motion and its forces are only those within the cell. By the forces that set off that motion, the phonons' mean energy is 49 meV, and so the Huang–Rhys factor is 17. That makes the band 0.47 eV wide at half its height in the cold, and 0.55 eV at 300 K. The two states' parabolas cross 0.78 eV up, which is the classical barrier to capture without light. Any error in HSE06's gap passes into these energies.", "At a charge of +3 and −1 at least one starting structure didn't settle, or rearranged the whole cell, and is left out. Where Co has a partly filled d or f shell, its levels are less sure, since r²SCAN misplaces such a shell. The spin isn't settled, since with no unpaired electrons the charge of +1 lies only about 0.03 eV higher than with four."]}, "run_times": {"this_property": ["Our DFT code, r²SCAN single point (13 atoms, 50 k-points): 7 s on 4 vCPUs (Intel Xeon).", "Our DFT code, HSE06 single point (13 atoms, 50 k-points): 31 s on 16 vCPUs (AMD EPYC).", "Our DFT code, r²SCAN single point with band energies (13 atoms, 135 k-points, bands at 4 k-points): 11 s on 4 vCPUs (Intel Xeon).", "Our DFT code, r²SCAN DFPT Γ-point phonons, permittivity and Born charges with their ground state (13 atoms, 90 k-points, further k-points of its own for the field's response): 63 s on 16 vCPUs (Intel Xeon).", "pydefect, finite-size charge corrections, 28 runs: 2 to 4 s each on 4 vCPUs, summing to 79 s.", "Its runs, timed or not, include those on the perfect crystal, and any on an element, but not those behind its hull of competing phases."]}}